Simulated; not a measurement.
{"formula": "MnNi4Ir", "space_group": "Cmmm", "property": "electric field gradients and quadrupole couplings", "method": {"name": "r²SCAN", "program": "our DFT code", "known_error": "These runs use our DFT code's usual PAW data, as the ground state did."}, "notes": ["The gradients are for atoms at rest. Vzz is the tensor's principal value of largest size. A coupling is the size of eQVzz/h, for the isotope's tabulated quadrupole moment Q (Stone, IAEA, INDC(NDS)-0833, 2021). A site's number counts its element's sites in the structure's order.", "Spin–orbit coupling is left out, which can move the gradients at and beside Ir. In our tests it moved some heavy elements' by next to nothing, and Bi's in Bi₂Se₃ by over half.", "The gradients are those of the magnetic state, whose order, uneven filling of the orbitals or slight distortion can give a site a gradient or an asymmetry that the structure's symmetry forbids. Where it makes a site's atoms differ, the largest is given. An NQR line leaves out the hyperfine field of that order, which would split it.", "The remaining notes are on the crystal's structure and ground state.", "r²SCAN can give a metal moments that are too large, or that the real one lacks, and can choose the wrong order."], "caution": "Some of these results are doubtful; see the notes after them.", "values": {"sites": {"Mn": {"Vzz_1e21_V_per_m2": 1.32, "asymmetry": 0.12, "isotope": "55Mn", "quadrupole_coupling_size_MHz": 10.5, "highest_NQR_line_MHz": 3.14}, "Ni1": {"Vzz_1e21_V_per_m2": -1.31, "asymmetry": 0.25, "isotope": "61Ni", "quadrupole_coupling_size_MHz": 5.14, "highest_NQR_line_MHz": 2.6}, "Ni2": {"Vzz_1e21_V_per_m2": -1.03, "asymmetry": 0.2, "isotope": "61Ni", "quadrupole_coupling_size_MHz": 4.04, "highest_NQR_line_MHz": 2.03}, "Ir": {"Vzz_1e21_V_per_m2": -7.39, "asymmetry": 0.48, "Vzz_axis": "along b", "isotope": "191Ir", "quadrupole_coupling_size_MHz": 146, "highest_NQR_line_MHz": 75.6}}}, "structure": {"cell": {"a": 3.604, "b": 10.715, "c": 3.623}, "sites": [["Mn", "2a", 0, 0, 0], ["Ni", "4i", 0, 0.3282, 0], ["Ni", "4j", 0, 0.1727, 0.5], ["Ir", "2c", 0.5, 0, 0.5]], "relaxed_in": "r²SCAN", "starting_structure": "a calculated one from the Alexandria database"}, "ground_state": {"method": "r²SCAN", "program": "our DFT code", "energy_above_hull_meV_per_atom": 50, "magnetic_order": "ferromagnetic"}, "notes_on_the_results": {"notes": ["By Löwdin's projections in our DFT code, Ir's d orbitals hold 8.17 electrons, and dxy + dx²−y² − (dxz + dyz)/2 − dz² is −0.01, with z along the axis of Vzz. These counts move charge from anions to cations, so they compare only between sites with like neighbours, and to about 0.03 electron. A positive imbalance makes Vzz more positive, but uneven p orbitals, which aren't counted, often outweigh it.", "The gradient at Ir is less sure than the known error says.", "The gradient at Ni1 and Ni2 is less sure than the known error says. In our repeats of gradients over 0.3 × 10²¹ V/m² that passed our other checks, our DFT code's and VASP's sizes differed by over a quarter at 17 of 48 sites of Ni, against 4% of the sites of most other elements.", "At Mn, Ni1 and Ni2, a coarser mesh of k-points may change the gradient by up to a quarter, or by 0.04 × 10²¹ V/m² where it is small."]}, "run_times": {"this_property": ["Our DFT code, r²SCAN single point with electric field gradients (6 atoms, 5,760 k-points, spin-polarised): 1.9 min on 16 vCPUs (Intel Xeon).", "Our DFT code, r²SCAN single point with electric field gradients on a coarser k-mesh as a check (6 atoms, 2,700 k-points, spin-polarised): 2.7 min on 4 vCPUs (Intel Xeon).", "Our DFT code, r²SCAN single point (6 atoms, 1,344 k-points, spin-polarised): 3.0 min on 4 vCPUs (Intel Xeon).", "Together these used 53 vCPU-minutes."]}}